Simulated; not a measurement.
{"formula": "Ba6Ga5N", "space_group": "R-3c", "property": "surface energy and work function", "of": {"face": "(1 0 -1 4)", "termination": "Ba, with Ba at 0.71 Å and 2 Ga at 0.94 Å beneath it as cut"}, "method": {"name": "r²SCAN on a slab", "program": "dft", "known_error": "In our r²SCAN tests, work functions were 0.2 eV too low on average and up to 0.7 (37 faces of 16 crystals), and five elements' mean surface energies within 21% of measurement; compounds' are untested."}, "notes": ["The surface stress is rough: in our test on one face of a metal, it went from 0.8 to 1.9 N/m with the mesh and the thickness.", "The cut breaks 12.1 Ba–Ga (3.47 to 3.63 Å) bonds per nm², for the two new faces together.", "The slab is bare and stoichiometric. A learned potential (PET-OMat) chose its cut and starting positions, from which r²SCAN relaxed it. A reconstruction may have been missed, and no other thickness was tried."], "values": {"surface_energy_J_per_m2": 0.52, "work_function_eV": 2.27, "tensile_surface_stress_averaged_over_directions_N_per_m": 0.8, "outer_atoms_move_out_from_slab_middle_A": {"Ba": -0.1}}, "structure": {"cell": {"a": 7.904, "c": 41.942}, "sites": [["Ba", "36f", 0.0082, 0.4426, 0.2025], ["Ga", "12c", 0, 0, 0.1983], ["Ga", "18e", 0.8002, 0, 0.25], ["N", "6b", 0, 0, 0]], "relaxed_in": "r²SCAN", "starting_structure": "a calculated one from the Materials Project", "slab": {"atoms": 48, "thickness_A": 11.5, "surface_cell": {"a": 7.9, "b": 16.7, "gamma": 90.0}}}, "ground_state": {"method": "r²SCAN", "program": "dft", "energy_above_hull_meV_per_atom": 0, "magnetic_order": "none"}, "run_times": {"this_property": ["The learned potential PET-OMat, first guess at the structure, which DFT may not use (24 atoms): 8 s on 4 vCPUs (AMD EPYC).", "The learned potential PET-OMat, screening and relaxations of candidate slabs, 3 runs (at most 112 atoms): from 79 s (1 face) to 6.0 min (12 faces) on 16 vCPUs, summing to 9.6 min.", "r²SCAN relaxation in a fixed cell, 5 runs (cell with vacuum): from 47 s (48 atoms, 15 k-points, 6 steps) to 6.6 min (96 atoms, 9 k-points, 17 steps) on 16 vCPUs, summing to 15 min.", "r²SCAN single point, 9 runs: from 61 s (48 atoms, 28 k-points, cell with vacuum) to 7.0 min (96 atoms, 16 k-points, cell with vacuum) on 16 vCPUs, summing to 24 min.", "Together these used 13 vCPU-hours.", "These runs were for 5 cuts of its faces together."]}}